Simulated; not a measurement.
{"formula": "ScTi2In", "space_group": "Ama2", "property": "plasma frequency and Fermi velocity", "method": {"name": "r²SCAN", "program": "The DFT code and BoltzTraP2 26.3.1", "known_error": "In our tests on 28 metals, its plasma frequencies missed the measured ones by 13% in the median and were mostly too high, most of all in the magnets Fe and FeSn, at 1.7 and 2.6 times the measured."}, "notes": ["BoltzTraP2 interpolated the bands from 234 irreducible k-points. The sums over the Fermi surface are at 300 K, without spin–orbit coupling. The plasma frequency is Drude's, unscreened. All electrons are taken to have one mean free path λ, which isn't calculated. Correlations that make electrons heavier are left out.", "These are the figures of the magnetic order that is given, and can change much with that order.", "The remaining notes are on the crystal's structure and ground state.", "r²SCAN can give a metal moments that are too large, or that the real one lacks, and can choose the wrong order."], "structure": {"cell": {"a": 4.913, "b": 10.195, "c": 6.425}, "sites": [["Sc", "4b", 0.25, 0.1028, 0], ["Ti", "4b", 0.25, 0.1014, 0.5051], ["Ti", "4b", 0.25, 0.3605, 0.7652], ["In", "4b", 0.25, 0.3416, 0.2515]], "relaxed_in": "r²SCAN", "starting_structure": "a calculated one from the Open Quantum Materials Database"}, "values": {"plasma_frequency_eV": 1.87, "rms_fermi_velocity_1e5_m_per_s": 2.46, "resistivity_times_mean_free_path_1e-16_ohm_m2": 37.3, "lowest_plasma_frequency_eV": 1.7, "highest_plasma_frequency_eV": 1.96, "resistivity_times_mean_free_path_along_best_axis_1e-16_ohm_m2": 34.1, "resistivity_times_mean_free_path_along_worst_axis_1e-16_ohm_m2": 44.6, "spin_polarisation_of_current_percent": 5}, "ground_state": {"method": "r²SCAN", "program": "dft", "energy_above_hull_meV_per_atom": 33, "magnetic_order": "ferromagnetic"}, "notes_on_the_results": {"notes": ["The plasma frequency is 1.96 eV along a, 1.95 along c and 1.70 along b, with a root mean square of 1.87.", "The resistivity times λ is 34.1 × 10⁻¹⁶ Ω m² along a, 35.0 along c and 44.6 along b, with a harmonic mean of 37.3.", "The mean plasma frequency is 1.35 eV for the majority spin and 1.29 eV for the minority spin, which add in squares. In these sums the two spins have 0.30 and 0.14 states per eV and atom, with root-mean-square velocities of 2.15 and 3.01 × 10⁵ m/s. With one relaxation time, the current's spin polarisation is 5%, in favour of the majority spin."]}, "run_times": {"this_property": ["r²SCAN single point with band energies, 3 runs (8 atoms, 576 k-points, spin-polarised): from 48 s (bands at 92 k-points) to 70 s (bands at 234 k-points) on 16 vCPUs (Intel Xeon), summing to 3.0 min.", "BoltzTraP2, band interpolation and Boltzmann transport, 2 runs (8 atoms): 4 s (14 bands, 92 irreducible k-points) and 4 s (15 bands, 234 irreducible k-points) on 4 vCPUs (AMD EPYC).", "Together these used 48 vCPU-minutes."]}}